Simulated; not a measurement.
{"formula": "Rb2TlPaBr8", "space_group": "P2/m", "property": "relaxed structure and formation energy", "method": {"name": "r²SCAN+rVV10", "program": "dft", "known_error": "On compounds of Pa to Cm in our tests, with or without rVV10, it missed over 50 measured formation enthalpies by 0.07 to 0.08 eV per atom and 147 volumes by 2.2% on average. Its competing phases and elements may have used any of our builds. Put on one zero, their energies agreed within 0.13 meV per atom in nine of ten, but about one magnetic run in fifty ended in another state."}, "notes": ["The values with spin–orbit coupling rest on a further run, with no atom moved. All the others leave it out. With Pa to Cm we haven't tested the coupling's effect on the formation energy against measurement, and it can differ much between functionals and between programs.", "The hull is built from a list of measured and predicted phases of these elements, in the same method. Most of those were relaxed by a learned potential and then loosely by DFT, which in a few left the potential's cell as it was.", "In our tests the cohesive energies of Th to Cm missed by up to 1 eV per atom.", "Without spin–orbit coupling, which lowers free atoms of Tl, Pb, Bi and Po, the cohesive energy is too high.", "A label such as Br1 counts that element's sites, in the structure's order.", "Our list of phases has no other structure of this formula, so none was compared.", "Few compounds of Pa have been made, so a missing competing phase is likelier than usual.", "Protactinium has no stable isotope, so this crystal is radioactive.", "Where empty 5f levels set the gap, that in r²SCAN+rVV10 can be far narrower than a hybrid functional's, and we haven't tested it against measurement.", "With spin–orbit coupling a gap in r²SCAN+rVV10 is usually too narrow, so it needn't be nearer the real one than the gap without."], "caution": "Some of these results are doubtful; see the notes after them.", "values": {"formation_energy_eV_per_atom": -1.543, "energy_above_hull_meV_per_atom": 97, "cohesive_energy_eV_per_atom": 3.44, "band_gap_eV": 0.61, "gap_is_direct": true, "least_direct_gap_eV": 0.61, "density_g_per_cm3": 4.12, "volume_Å3_per_atom": 41.86, "magnetic_order": "none", "formation_energy_with_spin_orbit_eV_per_atom": -1.535, "band_gap_with_spin_orbit_eV": 0.46, "least_direct_gap_with_spin_orbit_eV": 0.49, "dimensions_of_bonding": 3, "is_polar": false, "nearest_neighbours_Å": {"Pa–Br": 2.7, "Tl–Br": 3.1, "Rb–Br": 3.23}, "neighbours": {"Rb": "6 Br (2 at 3.23, 2 at 3.48 and 2 at 3.57 Å)", "Tl": "6 Br (2 at 3.10 and 4 at 3.48 Å, the nearest two 180° apart)", "Pa": "6 Br (4 at 2.70 and 2 at 2.74 Å) [PaBr₆ octahedron]", "Br1": "1 Tl at 3.10 Å and 2 Rb at 3.23 Å", "Br2": "1 Pa at 2.74 Å and 2 Rb at 3.57 Å", "Br3": "1 Pa at 2.70 Å, 1 Rb at 3.48 Å and 1 Tl at 3.48 Å"}, "lowest_mixture_of_other_formulas": [{"formula": "RbPaBr6", "space_group": "C2/m", "share_of_atoms": 0.667, "formation_energy_eV_per_atom": -1.726, "structure_is_from": "Alexandria"}, {"formula": "RbBr", "space_group": "Pm-3m", "share_of_atoms": 0.167, "formation_energy_eV_per_atom": -1.985, "structure_is_from": "the Materials Project"}, {"formula": "TlBr", "space_group": "Pm-3m", "share_of_atoms": 0.167, "formation_energy_eV_per_atom": -0.954, "structure_is_from": "the Materials Project"}], "energy_above_that_mixture_meV_per_atom": 97}, "structure": {"cell": {"a": 6.288, "b": 9.756, "c": 8.189, "beta": 88.74}, "sites": [["Rb", "2i", 0, 0.2411, 0], ["Tl", "1g", 0.5, 0, 0.5], ["Pa", "1h", 0.5, 0.5, 0.5], ["Br", "2m", 0.1408, 0, 0.2464], ["Br", "2n", 0.2827, 0.5, 0.2132], ["Br", "4o", 0.2459, 0.3005, 0.6224]], "relaxed_in": "r²SCAN+rVV10", "before_relaxation": {"source": "a calculated one from the Alexandria database", "space_group": "P2/m", "cell": {"a": 6.969, "b": 10.21, "c": 8.143, "beta": 91.03}, "sites": [["Rb", "2i", 0, 0.2343, 0], ["Tl", "1g", 0.5, 0, 0.5], ["Pa", "1h", 0.5, 0.5, 0.5], ["Br", "2m", 0.2137, 0, 0.2046], ["Br", "2n", 0.2837, 0.5, 0.2156], ["Br", "4o", 0.2724, 0.3101, 0.6259]]}}, "notes_on_the_results": {"notes": ["DFT reaches this structure both by itself and after a learned potential has taken the relaxation's first steps. No distortion of lower symmetry was looked for, except any that an order of spins or orbitals brings, so the crystal may be unstable against one.", "With a gap as narrow as this crystal's, r²SCAN+rVV10 can put the wrong valley lowest, as it does in Ge.", "The crystal's relaxation moved far from the starting structure.", "Through its 6 Br, Tl shares edges with 2 Pa. Through its 6 Br, Pa shares edges with 2 Tl. That count leaves out Rb.", "The formation energy is relative to bcc Rb, hcp Tl, tetragonal Pa and solid Br₂.", "The RbBr in the mixture lies 3 meV per atom below its usual form, which is in space group Fm-3m (COD 9009737).", "No moments survive from a start with parallel spins.", "The band gap is direct, at the zone-boundary point k = (0.5, 0.5, 0). The conduction bands are as low at the zone-boundary point k = (0.5, 0, 0), to within 0.01 eV. Here k is in the reciprocal axes of the conventional cell.", "Spin–orbit coupling changes the gap by at most a third, and on average narrows the direct gaps by under a third of the least one, so the bands are taken not to be inverted by it."]}, "run_times": {"relaxation_and_ground_state": ["The learned potential PET-MAD, first guess at the structure, which DFT may not use (12 atoms): 12 s on 4 vCPUs (AMD EPYC).", "r²SCAN+rVV10 single point, 2 runs (12 atoms, 24 k-points): 6 s and 12 s (spin-polarised) on 4 vCPUs (AMD EPYC).", "r²SCAN+rVV10 single point, 3 runs (12 atoms): from 11 s to 11 s (both of those: 96 k-points) on 16 vCPUs (Intel Xeon), summing to 33 s.", "r²SCAN+rVV10 relaxation, 4 runs (12 atoms): from 8 s (24 k-points, 5 steps) to 16 s (24 k-points, 7 steps) on 16 vCPUs (Intel Xeon), summing to 52 s.", "r²SCAN+rVV10 single point with band energies, 2 runs (12 atoms, 54 k-points): 8 s (bands at 101 k-points) and 10 s (bands at 10 k-points) on 16 vCPUs.", "r²SCAN+rVV10+SOC single point with band energies, 2 runs (12 atoms, 24 k-points): 13 s (with a search for the band edges over many further k-points) and 31 s (bands at 14 k-points) on 16 vCPUs (Intel Xeon).", "Together these used 41 vCPU-minutes."]}}